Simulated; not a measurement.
{"film": "amorphous SiOₓ with x = 1.5", "guest": "Ta", "charge": "0", "method": "Plane-wave PAW DFT in our DFT code, at Γ, in fixed periodic cells with one added atom of the guest. Many starts were proposed by a learned potential, and r²SCAN found every structure here, with a cutoff of 330 eV, coarse grids and a held total spin. Energies are single points at those structures, with a free spin and the program's search for lower electronic states, in r²SCAN, r²SCAN+rVV10 and PBEsol at 570 eV, and in HSE06 and DD-PBE0 at 510 eV. (The cutoffs are smooth, and the program's warnings quote their upper ends, 10% higher.) Another method may prefer another site, spin or path than r²SCAN's. DD-PBE0 is PBE0 with 1/ε∞ of exact exchange, here 0.39. A full shell with a wide gap was tested for a magnetic state only in r²SCAN. There is no spin–orbit coupling, and no thermal or zero-point term. A cell's highest filled and lowest empty Kohn–Sham levels are given where they lie at the guest, shifted for its images, which can put them outside the gap.", "cells": "The film is modelled by 5 periodic cells, with no surface, which were chosen from 12 for a low energy and a wide gap. Each was built from chosen groups, with no dangling bond, by Wooten, Winer and Weaire's bond switching on our own rough springs, at a chosen 2.2 g/cm³, so its chemistry is assumed, and a deposited film has more defects. The learned potential PET-MAD-S 1.6 then relaxed each, with or without a brief anneal, and kept whichever of 60 or more local disturbances lowered it, and r²SCAN+rVV10 relaxed it to zero stress. This record uses 2 of them.", "check_against_measurements": "This film and charge haven't been checked. In the method's main check, which it missed, singly charged ions' barriers in SiO₂ and As₂Se₃ were about a quarter too low. Six looser comparisons were from 56% too low to 31% too high, and four disputed or doubtful measurements were missed by factors of 2 to 9.", "known_errors": "Cells' barriers scatter by a median 21% of their mean. A missed chain leaves a barrier too high, and a missed site too low. Searched twice as hard from another seed, 11 barriers under 2.8 eV moved by a mean of 7% (37% at worst). Higher ones are usually too high: 11 moved by a mean of 12% (39% at worst), mostly downwards. The RPA, at r²SCAN's structures, differed from 113 full shells' barriers by a mean of 4%, and VASP's r²SCAN from 14 barriers by 1%. In cells four times as large, 9 barriers at charge +1 moved by a mean of 1.4%, and 3 other saddles weren't found again. Real films have rarer and deeper traps, and other defects, than a few small cells do.", "film_alone": {"atoms_in_a_cell": {"Si": 44, "O": 66}, "density_g_per_cm3": 2.22, "r²SCAN_permittivity_at_Γ_as_a_median_of_three_cells": {"static": 4.45, "optical": 2.58}, "gap_at_Γ_eV": {"r²SCAN": 3.25, "r²SCAN+rVV10": 3.2, "PBEsol": 2.83, "HSE06": 4.02, "DD-PBE0": 5.84}}, "definitions": "A cell's barrier is the highest top on the lowest chain of hops found that takes the guest from its lowest site to a site at least 10 Å away, and counts from the lowest site. The search, in r²SCAN, pulled the guest from the low sites in many directions, ran elastic bands between some of them, converged the saddles that mattered, and relaxed to both sides of each. The other methods were run only at the first site and r²SCAN's one or two highest tops, so they can miss their own highest. It's that atom's own barrier, with no field and no other defect. The charge is the whole cell's, and the barrier has no correction for its images. The film's strain energy is that of its atoms as they stand, with the guest taken away, over the untouched film. Its lasting change compares the last site with the first, each emptied and relaxed. Two of the film's atoms count as bonded up to 0.33 Å over their covalent radii's sum, unless both are Si, Ge, B or P and they share two or more N, O or C neighbours. A bond is listed as broken or made only if their distance also changes by over 0.5 Å, and a metal's contacts with metals, Si or Ge aren't listed.", "this_charge's_mean_energy_over_the_stablest_at_mid-gap_eV": {"r²SCAN": 0.0, "HSE06": 0.0}, "methods_spread_percent_of_r²SCAN's": 8, "methods_agree_on_the_cells'_order": true, "rates": {"about": "log₁₀ of the rate a second of such a move, from each method's mean barrier, with an assumed prefactor of 10¹³ a second, no field, and the film and the charge unchanged. An error of 0.2 eV is 1.5 powers of ten at 400 °C.", "100 °C": {"r²SCAN": -28.7, "r²SCAN+rVV10": -28.3, "PBEsol": -27.9, "HSE06": -29.5, "DD-PBE0": -31.3, "r²SCAN's_slowest_and_fastest_cells": [-34.4, -23.2]}, "400 °C": {"r²SCAN": -10.1, "r²SCAN+rVV10": -9.9, "PBEsol": -9.7, "HSE06": -10.6, "DD-PBE0": -11.6, "r²SCAN's_slowest_and_fastest_cells": [-13.3, -7.0]}}, "by_cell": {"cell 1": {"search": "7 paths that a learned potential proposed, 390 pulls (137 of them drawing together atoms of the film that had lost a bond) and 9 bands met 206 sites and 57 converged saddles, in 17,807 force calls, of which the last 3,940 gained little or nothing.", "r²SCAN": {"lowest_site": {"film's_bonds_changed": {"broken": {"Si–O": 2}}, "neighbours_Å": "O 1.71, O 2.27, O 2.44, Si 2.65, Si 2.65", "cell's_moment_μB": 1.0, "guest's_Hirshfeld_moment_μB": 0.69, "highest_filled_level": {"over_the_film's_valence_edge_eV": 1.59, "share_on_the_guest": 0.55}, "lowest_empty_level": {"over_the_film's_valence_edge_eV": 2.89, "share_on_the_guest": 0.34}, "film's_strain_energy_eV": 8.58, "atoms_within_3.6_Å_of_the_guest_xyz": "O -0.16 -1.09 1.30; O -0.97 1.67 1.18; O -1.14 -1.60 -1.44; Si 1.96 -1.20 -1.31; Si 2.36 1.07 0.54; Si 0.19 -2.11 -2.40; O -0.79 2.64 -1.83; Si -2.67 1.74 1.07; Si 0.00 2.47 2.35; Si -2.35 -2.48 -0.68; O -3.20 -1.42 0.16"}, "highest_top": {"distance_from_the_lowest_site_Å": 9.5, "film's_bonds_changed_since_then": {"broken": {"Si–O": 3}, "made": {"Si–O": 2}}, "neighbours_Å": "O 1.74, O 1.97, O 2.35, O 2.38, Si 2.41, O 2.50, O 2.59", "cell's_moment_μB": 1.0, "guest's_Hirshfeld_moment_μB": 0.28, "highest_filled_level": {"over_the_film's_valence_edge_eV": 2.35, "share_on_the_guest": 0.22}, "film's_strain_energy_eV": 12.84}, "hops": [{"top_eV": 2.51, "neighbours_at_the_top_Å": "O 1.73, O 2.25, O 2.31, O 2.55", "next_site_eV": 1.31, "neighbours_there_Å": "O 1.72, O 1.95, O 2.48, Si 2.62, O 2.63", "guest_moves_Å": 4.9, "film's_largest_move_Å": 5.6, "lesser_sites_passed": 3}, {"top_eV": 2.38, "neighbours_at_the_top_Å": "O 1.74, O 1.88, Si 2.65", "next_site_eV": 1.03, "neighbours_there_Å": "O 1.72, O 1.89, O 2.24, Si 2.62", "guest_moves_Å": 2.3, "film's_largest_move_Å": 1.5, "lesser_sites_passed": 2}, {"top_eV": 1.9, "neighbours_at_the_top_Å": "O 1.85, O 1.90, O 2.06, Si 2.60", "next_site_eV": 0.59, "guest_moves_Å": 0.3, "film's_largest_move_Å": 1.9}, {"top_eV": 2.51, "neighbours_at_the_top_Å": "O 1.72, O 2.12, O 2.29, O 2.34, Si 2.78, O 2.83", "next_site_eV": 1.22, "neighbours_there_Å": "O 1.77, O 2.01, O 2.20, O 2.25, O 2.52, Si 2.54", "guest_moves_Å": 2.4, "film's_largest_move_Å": 3.6, "lesser_sites_passed": 4}, {"neighbours_at_the_top_Å": "O 1.74, O 1.97, O 2.35, O 2.38, Si 2.41, O 2.50, O 2.59", "next_site_eV": 0.74, "neighbours_there_Å": "O 1.72, O 1.90, O 1.97, O 2.29, Si 2.57, O 2.62", "guest_moves_Å": 1.4, "film's_largest_move_Å": 1.3, "lesser_sites_passed": 1}, {"top_eV": 2.0, "top_is": "the highest point of a pull or a band, as no saddle converged", "neighbours_at_the_top_Å": "O 1.86, O 1.88, O 2.19", "next_site_eV": 0.32, "neighbours_there_Å": "O 1.91, O 1.92, O 1.92, Si 2.52, O 2.55", "guest_moves_Å": 1.3, "film's_largest_move_Å": 1.4, "lesser_sites_passed": 1}], "film's_bonds_changed_at_the_end": {"broken": {"Si–O": 4}, "made": {"Si–O": 3}}, "lasting_change_in_the_film_eV": 6.01}}, "cell 2": {"search": "14 paths that a learned potential proposed, 518 pulls (202 of them drawing together atoms of the film that had lost a bond) and 15 bands met 366 sites and 86 converged saddles, in 32,150 force calls, of which the last 1,386 gained little or nothing.", "r²SCAN": {"lowest_site": {"film's_bonds_changed": {"broken": {"Si–Si": 1, "Si–O": 3}, "made": {"Si–Si": 1}}, "neighbours_Å": "O 1.87, O 1.88, O 1.89, Si 2.49, Si 2.76", "cell's_moment_μB": 1.0, "guest's_Hirshfeld_moment_μB": 0.34, "highest_filled_level": {"over_the_film's_valence_edge_eV": 0.6, "share_on_the_guest": 0.26}, "lowest_empty_level": {"over_the_film's_valence_edge_eV": 1.72, "share_on_the_guest": 0.28}, "film's_strain_energy_eV": 13.83, "atoms_within_3.6_Å_of_the_guest_xyz": "O 1.77 -0.59 -0.05; O -1.30 0.66 -1.19; O -0.83 -1.45 0.87; Si -0.37 1.33 2.08; Si 0.65 2.64 0.46; Si -1.74 -2.76 0.65; Si 3.39 -0.80 -0.22; Si -2.40 1.27 -2.21"}, "highest_top": {"distance_from_the_lowest_site_Å": 7.7, "film's_bonds_changed_since_then": {"broken": {"Si–Si": 1, "Si–O": 1}, "made": {"Si–Si": 1, "Si–O": 3}}, "neighbours_Å": "O 2.12, Si 2.35, O 2.37, Si 2.49", "cell's_moment_μB": 1.0, "guest's_Hirshfeld_moment_μB": 0.9, "highest_filled_level": {"over_the_film's_valence_edge_eV": 1.43, "share_on_the_guest": 0.44}, "lowest_empty_level": {"over_the_film's_valence_edge_eV": 2.44, "share_on_the_guest": 0.62}, "film's_strain_energy_eV": 4.75, "atoms_within_3.6_Å_of_the_guest_xyz": "O -0.90 1.17 1.51; Si 0.08 -0.66 2.26; O 0.65 -1.10 -2.00; Si 2.37 -0.19 0.71; Si 2.02 -1.95 -1.41; O 3.07 -1.01 -0.57; O 3.01 1.34 0.72; O -1.36 -1.22 2.87; O -2.58 -2.17 0.62"}, "hops": [{"top_eV": 2.82, "top_is": "the highest point of a pull or a band, as no saddle converged", "neighbours_at_the_top_Å": "O 1.89, Si 2.51, Si 2.56, Si 3.33", "next_site_eV": 0.5, "neighbours_there_Å": "O 1.91, O 1.94, Si 2.48, Si 2.57, Si 2.60, Si 3.06", "guest_moves_Å": 2.6, "film's_largest_move_Å": 1.2, "lesser_sites_passed": 5}, {"top_eV": 3.35, "neighbours_at_the_top_Å": "O 1.89, O 2.16, Si 2.50, Si 2.58, Si 2.63, O 2.79, O 2.90", "next_site_eV": 0.51, "neighbours_there_Å": "O 1.90, Si 2.33, O 2.46, Si 2.60, Si 2.61, Si 2.65", "guest_moves_Å": 1.7, "film's_largest_move_Å": 1.7, "lesser_sites_passed": 1}, {"top_eV": 2.96, "top_is": "the highest point of a pull or a band, as no saddle converged", "neighbours_at_the_top_Å": "O 2.02, O 2.13, O 2.34, Si 2.43", "next_site_eV": 1.27, "neighbours_there_Å": "O 1.87, O 2.20, Si 2.52, Si 2.59, Si 2.62", "guest_moves_Å": 1.2, "film's_largest_move_Å": 1.4, "lesser_sites_passed": 1}, {"top_eV": 2.72, "top_is": "the highest point of a pull or a band, as no saddle converged", "neighbours_at_the_top_Å": "O 1.88, Si 2.42, O 2.44, O 2.54, O 2.76", "next_site_eV": 2.19, "neighbours_there_Å": "O 1.89, Si 2.31, O 2.40, Si 2.55, O 2.79, O 2.79", "guest_moves_Å": 1.4, "film's_largest_move_Å": 0.6}, {"top_eV": 3.26, "neighbours_at_the_top_Å": "O 2.21, O 2.34, O 2.43, Si 2.57, Si 2.60, Si 2.63", "next_site_eV": 2.42, "neighbours_there_Å": "O 2.16, Si 2.43, Si 2.60, Si 2.63, Si 2.70, O 2.83", "guest_moves_Å": 2.0, "film's_largest_move_Å": 1.6, "lesser_sites_passed": 2}, {"top_eV": 3.51, "neighbours_at_the_top_Å": "O 2.12, Si 2.35, O 2.37, Si 2.49", "next_site_eV": 0.79, "neighbours_there_Å": "O 1.90, O 1.93, O 2.09, Si 2.49, Si 2.93, O 2.94", "guest_moves_Å": 4.4, "film's_largest_move_Å": 1.3, "lesser_sites_passed": 6}], "film's_bonds_changed_at_the_end": {"broken": {"Si–Si": 1, "Si–O": 2}, "made": {"Si–Si": 1, "Si–O": 3}}, "lasting_change_in_the_film_eV": 0.0}}}, "doubts": ["Some of these results are doubtful; see the notes after them."], "notes_on_the_results": {"doubts": ["In cell 1 the guest leaves the film damaged, so a lower way probably exists, which may be a collective one.", "In the single step over the highest top in cell 1, one of the film's atoms moves 1.8 Å, and the guest only 0.4 Å. That may be what frees the guest, or a lower chain may avoid it.", "At the highest top in cell 2, the state in DD-PBE0 has a moment of about 3 μB, but the structure was found with 1.", "The search in cell 2 was still finding lower chains or sites near its end."]}, "run_times": ["further relaxations at one charge, in r²SCAN at the searches' cutoff, in our DFT code, 2 runs (111 atoms): 189 to 192 s each on one H100.", "a stretch of the search for hops, in r²SCAN at the searches' cutoff, in our DFT code, 5 runs (111 atoms): 622 to 4,234 s each on one H100.", "searches for saddles and their ends with a learned potential, and not DFT, 4 runs (111 atoms): 301 to 605 s each on one shared H100.", "saddles from proposed paths, in r²SCAN at the searches' cutoff, in our DFT code, 2 runs (111 atoms): 518 to 790 s each on one H100.", "single points in r²SCAN, with the search for lower states, in our DFT code, 7 runs (110 to 111 atoms): 98 to 818 s each on 8 vCPUs (AMD EPYC 9755).", "single points in r²SCAN, then r²SCAN+rVV10, then PBEsol, with the search for lower states, in our DFT code, 6 runs (111 atoms): 238 to 554 s each on 8 vCPUs (AMD EPYC 9755).", "single points in HSE06, then DD-PBE0, with the search for lower states, in our DFT code, 6 runs (111 atoms): 27 to 87 s each on one H100.", "relaxations of the film with the guest taken out, in r²SCAN at the searches' cutoff, in our DFT code, 2 runs (110 atoms): 394 to 550 s each on 4 vCPUs (AMD EPYC 9755)."]}